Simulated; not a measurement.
{"material": "Cd(0001) on NiSi(111) (MnP structure)", "family": "metal films on silicides and a germanide", "design": {"metal": "Cd(0001)", "substrate": "NiSi(111)"}, "interface": "Cd(0001) on NiSi(111) (MnP structure)", "metal_structure": "hcp", "model": "A clean film on a clean face, at 0 K. It is strained to a common cell with at least six of its atoms to a layer, and never to a smaller one or a multiple of that, even where the two lattices match, so it usually meets the face at many different sites. The work of adhesion is the work to part them, or twice the metal's surface energy if that is less. The contact angle follows from it by the Young–Dupré equation.", "method": "r²SCAN+rVV10 with PAW at 450 eV, in the DFT code. The learned potential PET-MAD searched for the face's reconstruction and the film's placing, and DFT relaxed the lowest that it found, with the ceramic's lower half held and the film's outer layers rigid. There is no dipole correction. Each material's crystal and surface energy, and an insulator's band edges, were calculated once beforehand, and aren't among this design's timed runs.", "check_against_measurements": {"summary": "No measurement of wetting was found for these crystals, so the values are unchecked. On insulating oxides and halides, the same method's changes were 0.73 J/m² off, against 0.84 for predicting none.", "properties": {}}, "work_of_adhesion_J_per_m2": 0.92, "work_to_part_J_per_m2": 1.61, "work_to_part_before_sides_relax_J_per_m2": 1.96, "work_to_part_by_PET_MAD_J_per_m2": 1.28, "given_back_as_sides_relax_J_per_m2": {"film": 0.2, "ceramic": 0.15}, "contact_angle_degrees": 0, "metal_surface_energy_J_per_m2": 0.46, "ceramic_surface_energy_mean_of_both_faces_J_per_m2": 2.08, "first_layer_above_highest_ceramic_atom_angstrom": 1.75, "first_layer_to_nearest_ceramic_atom": {"Cd–Ni": {"least_angstrom": 2.59, "mean_angstrom": 2.88, "film_atoms": 10, "film_atoms_near_the_least": 8, "near_means_within_angstrom": 0.35}, "Cd–Si": {"least_angstrom": 2.83, "mean_angstrom": 3.03, "film_atoms": 10, "film_atoms_near_the_least": 8, "near_means_within_angstrom": 0.35}}, "in_the_top_angstrom_of_a_cell_of_the_bare_face": "3 Ni and 4 Si", "area_angstrom2": 75.8, "film_principal_strains": [0.0447, -0.0496], "angle_as_laid_between_film_shortest_in_plane_bond_and_face_shortest_repeat_degrees": 0.0, "k_mesh": [4, 2, 1], "crystals": ["NiSi is indexed in Pnma, with a = 5.106 Å, b = 3.337 Å, c = 5.549 Å, as DFT relaxed it. It started from the Crystallography Open Database's entry 2300558, which PET-MAD relaxed first."], "structure_relaxed_by_PET_MAD": {"cell_angstrom": [[6.1, 0.0, 0.0], [2.45, 12.424, 0.0], [0.0, 0.0, 30.558]], "elements": ["Ni", "Ni", "Si", "Si", "Ni", "Ni", "Si", "Si", "Si", "Si", "Ni", "Ni", "Si", "Si", "Ni", "Ni", "Ni", "Ni", "Si", "Si", "Ni", "Ni", "Si", "Si", "Si", "Si", "Ni", "Ni", "Si", "Si", "Ni", "Ni", "Ni", "Ni", "Si", "Si", "Ni", "Ni", "Si", "Si", "Si", "Si", "Ni", "Ni", "Si", "Si", "Ni", "Ni", "Ni", "Ni", "Si", "Si", "Ni", "Ni", "Si", "Si", "Si", "Si", "Ni", "Ni", "Si", "Si", "Ni", "Ni", "Cd", "Cd", "Cd", "Cd", "Cd", "Cd", "Cd", "Cd", "Cd", "Cd", "Cd", "Cd", "Cd", "Cd", "Cd", "Cd", "Cd", "Cd", "Cd", "Cd", "Cd", "Cd", "Cd", "Cd", "Cd", "Cd", "Cd", "Cd", "Cd", "Cd", "Cd", "Cd", "Cd", "Cd", "Cd", "Cd", "Cd", "Cd", "Cd", "Cd"], "positions_angstrom": [[2.538, 3.434, 5.5], [6.813, 9.646, 5.5], [6.475, 2.966, 5.784], [4.65, 9.179, 5.784], [4.787, 4.543, 6.157], [2.962, 10.755, 6.157], [6.351, 6.2, 6.136], [4.526, 12.412, 6.136], [2.616, 5.547, 6.048], [6.89, 11.759, 6.048], [6.001, 0.843, 6.418], [4.176, 7.055, 6.418], [4.192, 2.265, 6.472], [2.367, 8.477, 6.472], [1.982, 1.948, 7.347], [6.257, 8.16, 7.347], [1.037, 4.431, 7.529], [5.311, 10.644, 7.529], [4.9, 4.106, 8.31], [3.075, 10.318, 8.31], [3.174, 5.622, 8.47], [7.448, 11.834, 8.47], [0.301, 1.17, 8.656], [4.575, 7.382, 8.656], [2.752, 0.187, 8.691], [7.027, 6.4, 8.691], [4.16, 1.95, 8.837], [2.335, 8.162, 8.837], [2.442, 3.48, 9.061], [6.717, 9.692, 9.061], [6.302, 3.158, 9.784], [4.477, 9.371, 9.784], [5.331, 5.638, 10.065], [3.496, 11.854, 10.071], [3.078, 5.35, 10.766], [7.354, 11.551, 10.772], [3.19, 0.649, 10.988], [1.36, 6.861, 10.996], [4.598, 2.408, 11.131], [2.766, 8.622, 11.138], [0.953, 1.424, 11.213], [5.21, 7.626, 11.196], [2.353, 3.178, 11.348], [6.621, 9.389, 11.358], [6.742, 4.7, 11.574], [4.906, 10.903, 11.558], [4.488, 4.417, 12.278], [2.645, 10.605, 12.306], [5.358, 0.663, 12.533], [3.504, 6.876, 12.557], [3.126, 0.327, 13.286], [1.307, 6.588, 13.321], [1.372, 1.835, 13.517], [5.644, 8.055, 13.451], [2.858, 3.499, 13.674], [7.133, 9.721, 13.743], [5.21, 2.643, 13.658], [3.379, 8.835, 13.699], [6.697, 4.364, 13.841], [4.908, 10.536, 13.808], [4.964, 5.936, 14.047], [3.213, 12.094, 14.021], [2.816, 5.514, 14.662], [7.132, 11.804, 14.628], [14.653, 13.745, 16.204], [11.682, 13.703, 15.95], [10.302, 16.155, 16.411], [13.322, 16.356, 16.212], [12.222, 18.879, 17.011], [10.763, 21.281, 16.267], [15.324, 18.772, 16.22], [13.792, 21.265, 16.034], [12.399, 23.675, 16.662], [15.363, 23.707, 17.15], [10.07, 12.884, 19.319], [13.126, 12.954, 19.661], [11.718, 15.336, 19.004], [14.743, 15.326, 18.892], [13.427, 17.768, 19.551], [12.047, 20.292, 19.57], [10.296, 17.803, 19.484], [15.065, 20.281, 18.8], [13.75, 22.722, 19.515], [10.729, 22.768, 19.496], [14.778, 13.741, 22.273], [11.728, 13.741, 22.273], [10.388, 16.226, 22.273], [13.438, 16.226, 22.273], [12.098, 18.711, 22.273], [10.758, 21.196, 22.273], [15.148, 18.711, 22.273], [13.808, 21.196, 22.273], [12.468, 23.681, 22.273], [15.518, 23.681, 22.273], [10.142, 12.913, 25.058], [13.192, 12.913, 25.058], [11.852, 15.398, 25.058], [14.902, 15.398, 25.058], [13.561, 17.882, 25.058], [12.221, 20.367, 25.058], [10.512, 17.882, 25.058], [15.271, 20.367, 25.058], [13.931, 22.852, 25.058], [10.881, 22.852, 25.058]]}, "structure_relaxed_by_DFT": {"cell_angstrom": [[6.1, 0.0, 0.0], [2.45, 12.424, 0.0], [0.0, 0.0, 30.558]], "elements": ["Ni", "Ni", "Si", "Si", "Ni", "Ni", "Si", "Si", "Si", "Si", "Ni", "Ni", "Si", "Si", "Ni", "Ni", "Ni", "Ni", "Si", "Si", "Ni", "Ni", "Si", "Si", "Si", "Si", "Ni", "Ni", "Si", "Si", "Ni", "Ni", "Ni", "Ni", "Si", "Si", "Ni", "Ni", "Si", "Si", "Si", "Si", "Ni", "Ni", "Si", "Si", "Ni", "Ni", "Ni", "Ni", "Si", "Si", "Ni", "Ni", "Si", "Si", "Si", "Si", "Ni", "Ni", "Si", "Si", "Ni", "Ni", "Cd", "Cd", "Cd", "Cd", "Cd", "Cd", "Cd", "Cd", "Cd", "Cd", "Cd", "Cd", "Cd", "Cd", "Cd", "Cd", "Cd", "Cd", "Cd", "Cd", "Cd", "Cd", "Cd", "Cd", "Cd", "Cd", "Cd", "Cd", "Cd", "Cd", "Cd", "Cd", "Cd", "Cd", "Cd", "Cd", "Cd", "Cd", "Cd", "Cd"], "positions_angstrom": [[2.538, 3.434, 5.5], [6.813, 9.646, 5.5], [6.475, 2.966, 5.784], [4.65, 9.179, 5.784], [4.787, 4.543, 6.157], [2.962, 10.755, 6.157], [6.351, 6.2, 6.136], [4.526, 12.412, 6.136], [2.616, 5.547, 6.048], [6.89, 11.759, 6.048], [6.001, 0.843, 6.418], [4.176, 7.055, 6.418], [4.192, 2.265, 6.472], [2.367, 8.477, 6.472], [1.982, 1.948, 7.347], [6.257, 8.16, 7.347], [1.037, 4.431, 7.529], [5.311, 10.644, 7.529], [4.9, 4.106, 8.31], [3.075, 10.318, 8.31], [3.174, 5.622, 8.47], [7.448, 11.834, 8.47], [0.301, 1.17, 8.656], [4.575, 7.382, 8.656], [2.752, 0.187, 8.691], [7.027, 6.4, 8.691], [4.16, 1.95, 8.837], [2.335, 8.162, 8.837], [2.442, 3.48, 9.061], [6.717, 9.692, 9.061], [6.302, 3.158, 9.784], [4.477, 9.371, 9.784], [5.338, 5.63, 10.053], [3.508, 11.843, 10.059], [3.083, 5.333, 10.762], [7.359, 11.542, 10.763], [3.193, 0.636, 10.997], [1.365, 6.851, 10.99], [4.602, 2.393, 11.124], [2.774, 8.606, 11.125], [0.954, 1.405, 11.203], [5.217, 7.614, 11.194], [2.352, 3.157, 11.342], [6.627, 9.374, 11.357], [6.748, 4.691, 11.56], [4.921, 10.896, 11.542], [4.495, 4.4, 12.263], [2.665, 10.591, 12.271], [5.364, 0.637, 12.529], [3.511, 6.859, 12.542], [3.148, 0.293, 13.312], [1.32, 6.54, 13.308], [1.378, 1.795, 13.499], [5.659, 8.018, 13.455], [2.859, 3.461, 13.672], [7.142, 9.712, 13.714], [5.221, 2.628, 13.634], [3.39, 8.828, 13.68], [6.702, 4.335, 13.802], [4.921, 10.505, 13.76], [4.968, 5.901, 14.02], [3.225, 12.054, 14.012], [2.828, 5.479, 14.657], [7.158, 11.774, 14.66], [14.628, 13.759, 16.165], [11.641, 13.708, 15.967], [10.277, 16.198, 16.415], [13.307, 16.377, 16.192], [12.178, 18.929, 16.988], [10.733, 21.36, 16.261], [15.324, 18.844, 16.166], [13.763, 21.318, 16.013], [12.336, 23.714, 16.747], [15.282, 23.716, 17.17], [10.014, 12.922, 19.452], [13.092, 12.983, 19.631], [11.655, 15.363, 19.033], [14.684, 15.346, 18.777], [13.364, 17.77, 19.544], [11.968, 20.288, 19.578], [10.238, 17.816, 19.505], [14.989, 20.277, 18.793], [13.693, 22.732, 19.508], [10.664, 22.773, 19.51], [14.776, 13.748, 22.237], [11.726, 13.748, 22.237], [10.386, 16.233, 22.237], [13.436, 16.233, 22.237], [12.095, 18.718, 22.237], [10.755, 21.203, 22.237], [15.145, 18.718, 22.237], [13.805, 21.203, 22.237], [12.465, 23.688, 22.237], [15.515, 23.688, 22.237], [10.139, 12.92, 25.023], [13.189, 12.92, 25.023], [11.849, 15.405, 25.023], [14.899, 15.405, 25.023], [13.559, 17.89, 25.023], [12.219, 20.375, 25.023], [10.509, 17.89, 25.023], [15.269, 20.375, 25.023], [13.929, 22.86, 25.023], [10.879, 22.86, 25.023]]}, "work_of_adhesion_is_capped": "The calculated work to part is larger than the metal's own work of cohesion, so the work of adhesion is the latter. The work to part is the interface's, and a margin of under about 0.1 J/m² doesn't settle which would break first.", "notes_on_the_results": {"warnings": ["The ceramic's top, from which the height is taken, is at its highest Ni, and 0.33 Å above the bare face's. Of the atoms in its outer 1 Å, 3 of 6 Ni have risen by 0.13 to 0.33 Å and 1 of 8 Si has sunk by 0.11 Å. The rest have kept their heights within 0.1 Å."]}, "run_times": ["search of a film's placings with PET-MAD (104 atoms): 80 s on 16 vCPUs (AMD EPYC).", "r²SCAN+rVV10 relaxation of a slab, 5 runs (40 to 104 atoms): 112 to 237 s each on 16 vCPUs (AMD EPYC, Intel Xeon)."]}